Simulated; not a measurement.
{"formula": "CdAs2", "space_group": "I4_122", "property": "point defect", "of": {"defect": "P on As's site"}, "method": {"name": "HSE06 supercell at one k-point, with the atoms held where r²SCAN+rVV10 left them after a search in PBEsol, and corrected for its size", "program": "VASP 6.6.1, with our DFT code for the band gap and the permittivities, and pydefect 0.10.1 for the correction", "known_error": "This sort of defect wasn't checked systematically, but donors' levels deeper than 0.1 eV were 0.3 eV from measured ones on average, and anion vacancies' 0.5 eV."}, "notes": ["Charges from +2 to −2 were calculated, in a supercell of 48 atoms whose images lie 11.3 Å apart. There, at one mean-value k-point, away from Γ, VASP relaxed 13 defect structures with PBEsol, and then, with r²SCAN+rVV10, the best at each charge that the defect held. A relaxation stops, often at its first step in the second functional, once it is predicted to gain under 4 meV more in the first or 8 meV in the second, and that gain is counted. One that runs out of steps may have up to 50 meV left. The size correction (after Kumagai and Oba) uses a static permittivity of 17.2 to 18.6 by axis.", "VASP then ran HSE06 on one of the defect's structures and on the perfect cell, with the atoms held. Those are the states that were stable in r²SCAN or might become so, and the hybrid hasn't tested any other charge. The valence-band top is the perfect cell's highest level, moved by r²SCAN's step from its k-point to the true top, and the gap of 0.9 eV is HSE06's by our DFT code.", "An electron that might trap itself beside it wasn't sought. Only the nearest neighbours are listed, so longer bonds may be left out."], "caution": "The crystal's structure or ground state is in some doubt; see the notes after the results.", "structure": {"cell": {"a": 7.981, "c": 4.691}, "sites": [["Cd", "4a", 0, 0, 0], ["As", "8f", 0.4396, 0.25, 0.125]], "relaxed_in": "r²SCAN+rVV10", "starting_structure": "a calculated one from the Materials Project"}, "values": {"host_band_gap_eV": 0.93, "stable_charges": [0], "transition_levels": []}, "ground_state": {"method": "r²SCAN+rVV10", "program": "our DFT code", "energy_above_hull_meV_per_atom": 0, "magnetic_order": "none"}, "notes_on_the_results": {"notes": ["The defect is neutral at every Fermi level, with no level found in the gap. No positive state was found to be stable in the gap. No negative state was found to be stable in the gap.", "Counting from the valence-band top, the study from r²SCAN+rVV10's energies, in the same gap, has no level in the gap.", "At a charge of 0, it has 2 As at 2.33 Å and 2 Cd at 2.63 Å, where As had 2 As at 2.44 Å and 2 Cd at 2.70 Å.", "The remaining notes are on the crystal's structure and ground state.", "At its size, the gap in r²SCAN+rVV10 is typically 20 to 40% too narrow, by our tests, and can be under half the real one."]}, "run_times": {"this_property": ["Our DFT code, r²SCAN single point, 2 runs (6 atoms): 3 s (81 k-points) and 14 s (256 k-points) on 4 vCPUs (AMD EPYC).", "Our DFT code, r²SCAN single point with band energies, 3 runs (6 atoms): from 12 s (160 k-points, bands at 6 k-points) to 20 s (160 k-points, bands at 84 k-points) on 4 vCPUs (AMD EPYC), summing to 46 s.", "Our DFT code, HSE06 single point with band energies (6 atoms, 6×6×6 k-mesh, bands at 3 k-points): 85 s on 16 vCPUs (AMD EPYC).", "Our DFT code, r²SCAN DFPT Γ-point phonons, permittivity and Born charges with their ground state (6 atoms, 160 k-points, 1,215-point k-mesh for the density and further k-points of its own for the field's response): 59 s on 16 vCPUs (AMD EPYC).", "pydefect, finite-size charge corrections, 12 runs: 2 to 4 s each on 4 vCPUs (Intel Xeon), summing to 29 s.", "Its runs, timed or not, include those on the perfect crystal, and the semilocal search for the defect's structures."]}}